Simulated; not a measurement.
{"pair": "Os–Ir", "atomic_numbers": [76, 77], "series": ["Short-range repulsion between Os and another atom", "Short-range repulsion between Ir and another atom"], "about": "The energy of two neutral atoms as they're pushed together, over that of the separate atoms in the same method. It sets how an ion scatters and slows in plasma etching, sputtering and implantation. Each value is that of the lowest electronic state found with the nuclei at rest. A real collision can be too fast to stay in that state, and can eject electrons, and in a solid the neighbours change the last few eV.", "method": "All-electron calculations in PySCF, spin-unrestricted, with scalar relativity (spin-free X2C), Gaussian nuclei, density fitting and no spin–orbit coupling. The basis is Dyall's uncontracted all-electron triple-zeta one, to which we added even-tempered diffuse functions, and d and f functions in its gaps. It has no counterpoise correction. Of the functionals, r²SCAN is the main one, and only ωB97M-V has a term for dispersion.", "search": "At each distance r²SCAN searched the spins and the numbers of filled σ, π, δ and φ orbitals, in the like double-zeta basis, with real orbitals and the symmetry C2v. It moved one electron at a time, tried the neighbouring distances' configurations and orbitals, and tried opposite spins on the two atoms. The other methods ranked up to twelve of its configurations within 2 eV of its lowest, in that basis. Its own lowest few and each of theirs were then run in the triple-zeta basis, where each method gives its lowest. They all start from r²SCAN's orbitals, so they can miss a state that it puts higher or lacks, as where Hartree–Fock would part the two spins further, or slide into another of the same symmetry. No solution's stability was tested, so one may be a saddle point, and too high. For each free atom, up to eight within 2 eV were run in every method. A d-block atom was also run from every high-spin filling of its s and d orbitals, and of their hybrids. Under about 100 eV, Hartree–Fock then made a like search of its own for the pair, and gives the lower of its two results. MP2 and CCSD(T) weren't run on that search's states.", "correlated_methods": "CCSD(T) is unrestricted MP2 in the triple-zeta basis, plus the difference between CCSD(T) and MP2 in the double-zeta one, without its highest empty orbitals. For the pair it's the lowest over the configurations that are lowest in r²SCAN, ωB97M-V or MP2. A run with an amplitude over 0.6 has broken down, and isn't counted, for the pair or for an atom. CCSD(T) also needs the same Hartree–Fock determinant in both bases. So under 100 eV it isn't given where a jump in the difference between their MP2 correlation energies suggests otherwise, as at about 0.2% of points. MP2 and CCSD(T) correlate the outer 17 of the 153 electrons, and are given only at distances where a gap still lies between those and the rest. In MP2 tests of four heavy pairs that freeze shallow shells, that raised the repulsion by up to 4% at 20 to 110 eV, and by up to 16% at a few eV.", "formulas": "ZBL, Kr–C and Molière aren't calculations of this pair. They're the general screened Coulomb formulas that simulators of sputtering and implantation use, with the last two on Firsov's screening length, as in SDTrimSP's manual (Mutzke et al., report IPP 2019-02).", "numerical_checks": "A sample of 89 pairs was searched again, about twice as widely. Atoms with open d shells are the hardest to search, and there is one such atom in 39 of those pairs, and two in 14. Of the sample's 1845 distances, the second search was over 0.05 eV lower at 5 (at worst by 0.08 eV, for Mg–La at 2.2 Å, or 4% of its energy of 2.11 eV), and the first at 4 (at worst by 0.12 eV, for Br–Zr at 2 Å, or 7.1% of its energy of -1.67 eV). At 24 test geometries of 12 pairs, a much finer grid, exact integrals on the same density, and dropping fewer nearly dependent functions each moved r²SCAN's repulsion by at most 0.004 eV, and at most 0.7%.", "lab_check": "This sort of pair hasn't been checked against measurements, which we have only for pairs of noble gases. Pairs of noble gases missed our check against 26 curves of 14 pairs, which were fitted to the scattering of fast beams between 1954 and 1974, and mostly come from one review (Leonas, Sov. Phys. Usp. 15, 266 (1973)). At the middles of those curves, from 0.4 to 78 eV, r²SCAN's closest approach is off by a mean 5.4% (the mark was 5%, the signed mean is +3.7% and the worst 13%), CCSD(T)'s by 5.4% and the ZBL formula's by 9.7%. In its changes between pairs, of a mean 0.61 Å, r²SCAN is off by 21% (the mark was a third), with the right sign in 219 of the 222 over 0.1 Å.", "doubts": ["All the methods lack spin–orbit coupling, which is strong in Ir and Os. In rough tests of six pairs with W, Pt, Pb or Bi (smeared r²SCAN without spin, in the double-zeta basis), it raised the repulsion by 8 to 48% at 2 to 5 eV, and moved it by up to 5% near 35 eV, and by at most 0.6% over 200 eV. So the last few eV are probably too low, and the free atom's spin needn't be the real one's.", "Some of these results are doubtful; see the notes after them."], "free_atoms_in_r²SCAN": {"Os": {"spin": 4, "highest_filled_level_eV": -5.02}, "Ir": {"spin": 3, "highest_filled_level_eV": -5.71}}, "energies_eV": [{"distance_Å": 0.45, "r²SCAN": 7683.5, "LDA": 7664.1, "PBE0": 7677.8, "ωB97M-V": 7682.0, "Hartree–Fock": 7688.1, "MP2": 7681.6, "CCSD(T)": 7683.2, "ZBL": 8983.9, "Kr–C": 7353.8, "Molière": 9445.6}, {"distance_Å": 0.5, "r²SCAN": 5381.0, "LDA": 5365.1, "PBE0": 5376.7, "ωB97M-V": 5380.1, "Hartree–Fock": 5384.8, "MP2": 5381.4, "CCSD(T)": 5382.3, "ZBL": 6431.5, "Kr–C": 5177.9, "Molière": 6836.2}, {"distance_Å": 0.6, "r²SCAN": 2729.4, "LDA": 2719.0, "PBE0": 2726.8, "ωB97M-V": 2729.2, "Hartree–Fock": 2730.2, "ZBL": 3475.3, "Kr–C": 2708.4, "Molière": 3693.8}, {"distance_Å": 0.7, "r²SCAN": 1496.3, "LDA": 1488.5, "PBE0": 1494.8, "ωB97M-V": 1496.6, "Hartree–Fock": 1497.9, "ZBL": 1980.4, "Kr–C": 1493.1, "Molière": 2055.5}, {"distance_Å": 0.8, "r²SCAN": 855.2, "LDA": 848.9, "PBE0": 854.2, "ωB97M-V": 855.5, "Hartree–Fock": 857.8, "ZBL": 1174.7, "Kr–C": 853.8, "Molière": 1168.1}, {"distance_Å": 0.9, "r²SCAN": 501.3, "LDA": 496.3, "PBE0": 500.8, "ωB97M-V": 501.8, "Hartree–Fock": 504.5, "ZBL": 719.8, "Kr–C": 500.9, "Molière": 674.4}, {"distance_Å": 1.0, "r²SCAN": 299.5, "LDA": 295.3, "PBE0": 299.2, "ωB97M-V": 300.1, "Hartree–Fock": 302.9, "MP2": 300.5, "CCSD(T)": 301.5, "ZBL": 453.5, "Kr–C": 299.4, "Molière": 394.2}, {"distance_Å": 1.1, "r²SCAN": 180.6, "LDA": 176.9, "PBE0": 180.5, "ωB97M-V": 181.2, "Hartree–Fock": 184.7, "MP2": 181.4, "CCSD(T)": 182.5, "ZBL": 292.8, "Kr–C": 181.4, "Molière": 232.8}, {"distance_Å": 1.2, "r²SCAN": 108.5, "LDA": 104.7, "PBE0": 108.2, "ωB97M-V": 108.9, "Hartree–Fock": 113.0, "MP2": 108.7, "CCSD(T)": 109.9, "ZBL": 193.3, "Kr–C": 111.1, "Molière": 138.6}, {"distance_Å": 1.3, "r²SCAN": 63.84, "LDA": 60.27, "PBE0": 63.7, "ωB97M-V": 64.36, "Hartree–Fock": 68.95, "MP2": 63.61, "CCSD(T)": 65.03, "ZBL": 130.2, "Kr–C": 68.63, "Molière": 83.1}, {"distance_Å": 1.4, "r²SCAN": 36.4, "LDA": 32.96, "PBE0": 36.36, "ωB97M-V": 37.02, "Hartree–Fock": 42.02, "MP2": 35.71, "CCSD(T)": 37.42, "ZBL": 89.23, "Kr–C": 42.67, "Molière": 50.12}, {"distance_Å": 1.5, "r²SCAN": 19.59, "LDA": 16.26, "PBE0": 19.66, "ωB97M-V": 20.34, "Hartree–Fock": 25.71, "MP2": 18.48, "CCSD(T)": 20.48, "ZBL": 62.16, "Kr–C": 26.68, "Molière": 30.38}, {"distance_Å": 1.6, "r²SCAN": 9.392, "LDA": 6.151, "PBE0": 9.558, "ωB97M-V": 10.27, "Hartree–Fock": 15.96, "MP2": 7.918, "CCSD(T)": 10.18, "ZBL": 43.92, "Kr–C": 16.76, "Molière": 18.5}, {"distance_Å": 1.8, "r²SCAN": -0.241, "LDA": -3.201, "PBE0": 0.218, "ωB97M-V": 1.012, "Hartree–Fock": 6.721, "MP2": -2.242, "CCSD(T)": 0.489, "ZBL": 22.72, "Kr–C": 6.694, "Molière": 6.939}, {"distance_Å": 2.0, "r²SCAN": -3.82, "LDA": -5.916, "PBE0": -2.911, "ωB97M-V": -1.84, "Hartree–Fock": 2.188, "MP2": -4.719, "CCSD(T)": -2.664, "ZBL": 12.2, "Kr–C": 2.708, "Molière": 2.635}], "closest_approach": {"about": "The turning point of a head-on collision with that energy in the centre-of-mass frame, by interpolating each method's energies.", "values": [{"energy_eV": 1, "distance_Å": {"r²SCAN": 1.759, "LDA": 1.682, "PBE0": 1.771, "ωB97M-V": 1.801, "MP2": 1.705, "CCSD(T)": 1.781, "ZBL": 2.882, "Kr–C": 2.223, "Molière": 2.202}, "formulas'_errors_in_%_of_r²SCAN's_distance": {"ZBL": 63.8, "Kr–C": 26.3, "Molière": 25.2}, "of_the_methods_but_Hartree–Fock": {"spread_in_%_of_r²SCAN's_distance": 6.7, "against_ZBL": "all stop the atoms closer together"}}, {"energy_eV": 3, "distance_Å": {"r²SCAN": 1.708, "LDA": 1.646, "PBE0": 1.714, "ωB97M-V": 1.733, "Hartree–Fock": 1.948, "MP2": 1.668, "CCSD(T)": 1.723, "ZBL": 2.483, "Kr–C": 1.977, "Molière": 1.973}, "formulas'_errors_in_%_of_r²SCAN's_distance": {"ZBL": 45.4, "Kr–C": 15.8, "Molière": 15.5}, "of_the_methods_but_Hartree–Fock": {"spread_in_%_of_r²SCAN's_distance": 5.1, "against_ZBL": "all stop the atoms closer together"}}, {"energy_eV": 10, "distance_Å": {"r²SCAN": 1.592, "LDA": 1.555, "PBE0": 1.594, "ωB97M-V": 1.604, "Hartree–Fock": 1.71, "MP2": 1.576, "CCSD(T)": 1.602, "ZBL": 2.066, "Kr–C": 1.712, "Molière": 1.725}, "formulas'_errors_in_%_of_r²SCAN's_distance": {"ZBL": 29.8, "Kr–C": 7.5, "Molière": 8.3}, "of_the_methods_but_Hartree–Fock": {"spread_in_%_of_r²SCAN's_distance": 3.0, "against_ZBL": "all stop the atoms closer together"}}, {"energy_eV": 30, "distance_Å": {"r²SCAN": 1.433, "LDA": 1.415, "PBE0": 1.433, "ωB97M-V": 1.436, "Hartree–Fock": 1.468, "MP2": 1.428, "CCSD(T)": 1.438, "ZBL": 1.714, "Kr–C": 1.475, "Molière": 1.503}, "formulas'_errors_in_%_of_r²SCAN's_distance": {"ZBL": 19.7, "Kr–C": 3.0, "Molière": 4.9}, "of_the_methods_but_Hartree–Fock": {"spread_in_%_of_r²SCAN's_distance": 1.6, "against_ZBL": "all stop the atoms closer together"}}, {"energy_eV": 100, "distance_Å": {"r²SCAN": 1.216, "LDA": 1.209, "PBE0": 1.215, "ωB97M-V": 1.217, "Hartree–Fock": 1.225, "MP2": 1.216, "CCSD(T)": 1.218, "ZBL": 1.369, "Kr–C": 1.222, "Molière": 1.264}, "formulas'_errors_in_%_of_r²SCAN's_distance": {"ZBL": 12.6, "Kr–C": 0.5, "Molière": 3.9}, "of_the_methods_but_Hartree–Fock": {"spread_in_%_of_r²SCAN's_distance": 0.8, "against_ZBL": "all stop the atoms closer together"}}, {"energy_eV": 300, "distance_Å": {"r²SCAN": 1.0, "LDA": 0.997, "PBE0": 0.999, "ωB97M-V": 1.0, "Hartree–Fock": 1.002, "MP2": 1.0, "CCSD(T)": 1.001, "ZBL": 1.094, "Kr–C": 1.0, "Molière": 1.052}, "formulas'_errors_in_%_of_r²SCAN's_distance": {"ZBL": 9.5, "Kr–C": 0.0, "Molière": 5.2}, "of_the_methods_but_Hartree–Fock": {"spread_in_%_of_r²SCAN's_distance": 0.4, "against_ZBL": "all stop the atoms closer together"}}, {"energy_eV": 1000, "distance_Å": {"r²SCAN": 0.771, "LDA": 0.77, "PBE0": 0.771, "ωB97M-V": 0.772, "Hartree–Fock": 0.772, "ZBL": 0.832, "Kr–C": 0.771, "Molière": 0.828}, "formulas'_errors_in_%_of_r²SCAN's_distance": {"ZBL": 7.9, "Kr–C": 0.0, "Molière": 7.3}, "of_the_methods_but_Hartree–Fock": {"spread_in_%_of_r²SCAN's_distance": 0.2, "against_ZBL": "all stop the atoms closer together"}}, {"energy_eV": 3000, "distance_Å": {"r²SCAN": 0.585, "LDA": 0.585, "PBE0": 0.585, "ωB97M-V": 0.585, "Hartree–Fock": 0.585, "ZBL": 0.625, "Kr–C": 0.584, "Molière": 0.635}, "formulas'_errors_in_%_of_r²SCAN's_distance": {"ZBL": 6.8, "Kr–C": -0.3, "Molière": 8.5}, "of_the_methods_but_Hartree–Fock": {"spread_in_%_of_r²SCAN's_distance": 0.1, "against_ZBL": "all stop the atoms closer together"}}]}, "momentum_transfer_cross_section": {"about": "The classical scattering integral of 1 − cos θ over the impact area, at that energy in the centre-of-mass frame, by our own quadrature. A calculated curve counts only where it's positive, so the pair's attraction is left out. The nuclear stopping is the energy that the moving atom loses to one at rest, integrated over the impact area, and so is that area times half its loss in a head-on collision. It's for the elements' mean masses, and leaves out electronic stopping.", "values": [{"energy_eV": 100, "area_Å²": {"r²SCAN": 5.19, "LDA": 5.12, "PBE0": 5.18, "ωB97M-V": 5.19, "MP2": 5.2, "CCSD(T)": 5.21, "ZBL": 6.72, "Kr–C": 5.24, "Molière": 5.54}, "formulas'_errors_in_%_of_r²SCAN's_area": {"ZBL": 29.5, "Kr–C": 0.9, "Molière": 6.8}, "nuclear_stopping": {"Os on Ir": {"energy_in_the_laboratory_eV": 199, "eV_Å²": {"r²SCAN": 516.0, "ZBL": 668.0}}, "Ir on Os": {"energy_in_the_laboratory_eV": 201, "eV_Å²": {"r²SCAN": 521.0, "ZBL": 675.0}}}}, {"energy_eV": 300, "area_Å²": {"r²SCAN": 3.61, "LDA": 3.59, "PBE0": 3.61, "ωB97M-V": 3.61, "MP2": 3.62, "CCSD(T)": 3.62, "ZBL": 4.35, "Kr–C": 3.58, "Molière": 3.91}, "formulas'_errors_in_%_of_r²SCAN's_area": {"ZBL": 20.6, "Kr–C": -0.7, "Molière": 8.5}, "nuclear_stopping": {"Os on Ir": {"energy_in_the_laboratory_eV": 597, "eV_Å²": {"r²SCAN": 1080.0, "ZBL": 1300.0}}, "Ir on Os": {"energy_in_the_laboratory_eV": 603, "eV_Å²": {"r²SCAN": 1090.0, "ZBL": 1310.0}}}}, {"energy_eV": 1000, "area_Å²": {"r²SCAN": 2.21, "LDA": 2.2, "PBE0": 2.21, "ωB97M-V": 2.21, "ZBL": 2.57, "Kr–C": 2.2, "Molière": 2.5}, "formulas'_errors_in_%_of_r²SCAN's_area": {"ZBL": 16.5, "Kr–C": -0.5, "Molière": 13.1}, "nuclear_stopping": {"Os on Ir": {"energy_in_the_laboratory_eV": 1990, "eV_Å²": {"r²SCAN": 2200.0, "ZBL": 2560.0}}, "Ir on Os": {"energy_in_the_laboratory_eV": 2010, "eV_Å²": {"r²SCAN": 2220.0, "ZBL": 2590.0}}}}, {"energy_eV": 3000, "area_Å²": {"r²SCAN": 1.31, "LDA": 1.3, "PBE0": 1.31, "ωB97M-V": 1.31, "ZBL": 1.5, "Kr–C": 1.3, "Molière": 1.53}, "formulas'_errors_in_%_of_r²SCAN's_area": {"ZBL": 14.8, "Kr–C": -0.3, "Molière": 17.1}, "nuclear_stopping": {"Os on Ir": {"energy_in_the_laboratory_eV": 5969, "eV_Å²": {"r²SCAN": 3900.0, "ZBL": 4480.0}}, "Ir on Os": {"energy_in_the_laboratory_eV": 6031, "eV_Å²": {"r²SCAN": 3940.0, "ZBL": 4520.0}}}}]}, "electronic_states": {"about": "In r²SCAN. The screening is the energy as a share of the bare nuclei's repulsion. The spin is the excess of electrons with one spin over those with the other, or 2S. Where S² is well over S(S + 1), the determinant mixes several spin states, and its spin needn't be the true ground state's. Other methods' spins are given where their lowest configuration's differs. A dipole is positive if the second atom's end is. The next configuration's energy is over the lowest's, and is given only where one that was run lies within 1 eV. It has to differ in its numbers of σ, π, δ or φ electrons, or of doubly filled orbitals.", "values": [{"distance_Å": 0.45, "screening": 0.041, "electrons": "49 σ, 64 π, 32 δ, 8 φ", "spin": 1, "S²": 0.75, "highest_filled_level_eV": -3.46, "dipole_D": -0.5, "next_configuration_eV": 0.15, "starts_tried": 19}, {"distance_Å": 0.5, "screening": 0.0319, "electrons": "51 σ, 64 π, 30 δ, 8 φ", "spin": 3, "S²": 3.76, "highest_filled_level_eV": -4.06, "dipole_D": -0.49, "starts_tried": 23}, {"distance_Å": 0.6, "screening": 0.0194, "electrons": "51 σ, 64 π, 30 δ, 8 φ", "spin": 3, "S²": 3.76, "highest_filled_level_eV": -4.34, "dipole_D": -0.96, "spin_in_other_methods": {"Hartree–Fock": 5}, "next_configuration_eV": 0.56, "starts_tried": 18}, {"distance_Å": 0.7, "screening": 0.0124, "electrons": "52 σ, 63 π, 30 δ, 8 φ", "spin": 5, "S²": 8.76, "highest_filled_level_eV": -4.55, "dipole_D": 0.16, "next_configuration_eV": 0.52, "starts_tried": 23}, {"distance_Å": 0.8, "screening": 0.00812, "electrons": "53 σ, 62 π, 30 δ, 8 φ", "spin": 5, "S²": 8.76, "highest_filled_level_eV": -5.05, "dipole_D": -1.17, "next_configuration_eV": 0.62, "starts_tried": 19}, {"distance_Å": 0.9, "screening": 0.00535, "electrons": "53 σ, 62 π, 30 δ, 8 φ", "spin": 5, "S²": 8.76, "highest_filled_level_eV": -5.29, "dipole_D": -0.82, "next_configuration_eV": 0.69, "starts_tried": 18}, {"distance_Å": 1.0, "screening": 0.00355, "electrons": "53 σ, 62 π, 30 δ, 8 φ", "spin": 5, "S²": 8.76, "highest_filled_level_eV": -5.42, "dipole_D": -0.69, "next_configuration_eV": 0.44, "starts_tried": 18}, {"distance_Å": 1.1, "screening": 0.00236, "electrons": "53 σ, 61 π, 31 δ, 8 φ", "spin": 3, "S²": 3.76, "highest_filled_level_eV": -4.6, "dipole_D": -0.44, "spin_in_other_methods": {"Hartree–Fock": 5}, "next_configuration_eV": 0.21, "starts_tried": 20}, {"distance_Å": 1.2, "screening": 0.00154, "electrons": "53 σ, 61 π, 31 δ, 8 φ", "spin": 3, "S²": 3.76, "highest_filled_level_eV": -4.24, "dipole_D": -0.4, "spin_in_other_methods": {"LDA": 1, "PBE0": 1, "ωB97M-V": 1, "MP2": 1, "CCSD(T)": 1}, "next_configuration_eV": 0.01, "starts_tried": 45}, {"distance_Å": 1.3, "screening": 0.000985, "electrons": "53 σ, 60 π, 32 δ, 8 φ", "spin": 1, "S²": 0.75, "highest_filled_level_eV": -3.39, "dipole_D": -0.09, "next_configuration_eV": 0.24, "starts_tried": 43}, {"distance_Å": 1.4, "screening": 0.000605, "electrons": "53 σ, 60 π, 32 δ, 8 φ", "spin": 1, "S²": 0.76, "highest_filled_level_eV": -3.54, "dipole_D": 0.04, "next_configuration_eV": 0.28, "starts_tried": 43}, {"distance_Å": 1.5, "screening": 0.000349, "electrons": "53 σ, 60 π, 32 δ, 8 φ", "spin": 1, "S²": 0.76, "highest_filled_level_eV": -3.68, "dipole_D": 0.1, "next_configuration_eV": 0.27, "starts_tried": 43}, {"distance_Å": 1.6, "screening": 0.000178, "electrons": "53 σ, 60 π, 32 δ, 8 φ", "spin": 1, "S²": 0.76, "highest_filled_level_eV": -3.8, "dipole_D": 0.11, "next_configuration_eV": 0.23, "starts_tried": 45}, {"distance_Å": 1.8, "screening": -5.15e-06, "electrons": "53 σ, 61 π, 31 δ, 8 φ", "spin": 3, "S²": 3.78, "highest_filled_level_eV": -4.2, "dipole_D": -0.32, "spin_in_other_methods": {"LDA": 1, "PBE0": 1, "ωB97M-V": 1, "Hartree–Fock": 5, "MP2": 1, "CCSD(T)": 1}, "next_configuration_eV": 0.13, "starts_tried": 52}, {"distance_Å": 2.0, "screening": -9.07e-05, "electrons": "53 σ, 62 π, 30 δ, 8 φ", "spin": 5, "S²": 8.81, "highest_filled_level_eV": -4.91, "dipole_D": -0.67, "spin_in_other_methods": {"Hartree–Fock": 7, "MP2": 1}, "next_configuration_eV": 0.39, "starts_tried": 49}]}, "convergence_with_the_basis": [{"distance_Å": 0.6, "r²SCAN_eV": {"double_zeta": 2760.2, "triple_zeta": 2729.4, "quadruple_zeta": 2722.4}, "triple_over_quadruple_in_%": 0.3}, {"distance_Å": 1.0, "r²SCAN_eV": {"double_zeta": 305.2, "triple_zeta": 299.5, "quadruple_zeta": 295.6}, "triple_over_quadruple_in_%": 1.3}, {"distance_Å": 1.4, "r²SCAN_eV": {"double_zeta": 37.93, "triple_zeta": 36.4, "quadruple_zeta": 35.88}, "triple_over_quadruple_in_%": 1.4}, {"distance_Å": 1.6, "r²SCAN_eV": {"double_zeta": 10.17, "triple_zeta": 9.392, "quadruple_zeta": 9.209}, "triple_over_quadruple_in_%": 2.0}], "against_VASP": {"about": "How close VASP's PAW files can come. These are other runs than those above: r²SCAN without spin and with Fermi smearing of 0.3 eV, for the pair and its atoms, so that both codes treat spin and occupations alike. The values are free energies. VASP had its PBE-made files, a cubic box of 11 Å and the stated cutoff. Its error is against PySCF with all electrons, and includes those of its frozen cores, its overlapping spheres, its cutoff and its box, and that of PySCF's basis. The box's reached 3.5% in tests with Cs, at 3 eV. VASP's error is given as a percentage only where the all-electron repulsion is over 3 eV. A null is a run that didn't converge or finish, as VASP's may not where its spheres overlap far.", "values": [{"distance_Å": 1.2, "all_electrons_eV": 105.5, "VASP_eV": {"Os and Ir at 400 eV": 45.11, "Os_pv and Ir at 400 eV": 74.15, "Os_sv_GW and Ir_sv_GW at 900 eV": 119.9}, "error_in_%": {"Os and Ir at 400 eV": -57.2, "Os_pv and Ir at 400 eV": -29.7, "Os_sv_GW and Ir_sv_GW at 900 eV": 13.7}}, {"distance_Å": 1.3, "all_electrons_eV": 60.99, "VASP_eV": {"Os and Ir at 400 eV": 27.74, "Os_pv and Ir at 400 eV": 46.65, "Os_sv_GW and Ir_sv_GW at 900 eV": 69.48}, "error_in_%": {"Os and Ir at 400 eV": -54.5, "Os_pv and Ir at 400 eV": -23.5, "Os_sv_GW and Ir_sv_GW at 900 eV": 13.9}}, {"distance_Å": 1.4, "all_electrons_eV": 33.6, "VASP_eV": {"Os and Ir at 400 eV": 16.59, "Os_pv and Ir at 400 eV": 28.29, "Os_sv_GW and Ir_sv_GW at 900 eV": 37.99}, "error_in_%": {"Os and Ir at 400 eV": -50.6, "Os_pv and Ir at 400 eV": -15.8, "Os_sv_GW and Ir_sv_GW at 900 eV": 13.0}}, {"distance_Å": 1.5, "all_electrons_eV": 16.82, "VASP_eV": {"Os and Ir at 400 eV": 8.933, "Os_pv and Ir at 400 eV": 15.79, "Os_sv_GW and Ir_sv_GW at 900 eV": 18.92}, "error_in_%": {"Os and Ir at 400 eV": -46.9, "Os_pv and Ir at 400 eV": -6.1, "Os_sv_GW and Ir_sv_GW at 900 eV": 12.5}}, {"distance_Å": 1.6, "all_electrons_eV": 6.614, "VASP_eV": {"Os and Ir at 400 eV": 3.298, "Os_pv and Ir at 400 eV": 7.229, "Os_sv_GW and Ir_sv_GW at 900 eV": 7.586}, "error_in_%": {"Os and Ir at 400 eV": -50.1, "Os_pv and Ir at 400 eV": 9.3, "Os_sv_GW and Ir_sv_GW at 900 eV": 14.7}}, {"distance_Å": 1.8, "all_electrons_eV": -3.029, "VASP_eV": {"Os and Ir at 400 eV": -3.508, "Os_pv and Ir at 400 eV": -2.24, "Os_sv_GW and Ir_sv_GW at 900 eV": -2.829}}, {"distance_Å": 2.0, "all_electrons_eV": -5.943, "VASP_eV": {"Os and Ir at 400 eV": -5.973, "Os_pv and Ir at 400 eV": -5.606, "Os_sv_GW and Ir_sv_GW at 900 eV": -5.891}}, {"distance_Å": 2.2, "all_electrons_eV": -6.191, "VASP_eV": {"Os and Ir at 400 eV": -6.125, "Os_pv and Ir at 400 eV": -6.041, "Os_sv_GW and Ir_sv_GW at 900 eV": -6.163}}, {"distance_Å": 2.4, "all_electrons_eV": -5.439, "VASP_eV": {"Os and Ir at 400 eV": -5.364, "Os_pv and Ir at 400 eV": -5.352, "Os_sv_GW and Ir_sv_GW at 900 eV": -5.413}}]}, "notes_on_the_results": {"doubts": ["At 2 Å a coupled-cluster amplitude is over 0.25, so one determinant describes the pair poorly, and MP2 and CCSD(T) are less sure there.", "At 1.6, 1.8, 2 Å MP2 is over 1.5 eV and over 10% from CCSD(T), so its second order isn't enough there."]}, "run_times": ["a free atom's levels in PySCF, in r²SCAN and then Hartree–Fock, to choose its frozen core, 2 runs (1 atoms): 10 to 20 s each on 16 vCPUs (AMD EPYC).", "all-electron runs of a free atom in PySCF: a search of its configurations in r²SCAN, and then LDA, PBE0, ωB97M-V, Hartree–Fock, MP2 and CCSD(T), 2 runs (1 atoms): 340 s each on 16 vCPUs (AMD EPYC, Intel Xeon).", "all-electron runs of the pair at each distance in PySCF: a search of its configurations in r²SCAN, and then LDA, PBE0, ωB97M-V, Hartree–Fock, MP2 and CCSD(T) (2 atoms): 37,145 s on 32 vCPUs (Intel Xeon).", "a search of the pair's configurations, in all-electron Hartree–Fock in PySCF (2 atoms): 12,190 s on 32 vCPUs (Intel Xeon).", "all-electron runs of a free atom in PySCF, from each high-spin filling of its s and d orbitals: r²SCAN, LDA, PBE0, ωB97M-V, Hartree–Fock, MP2 and CCSD(T), 2 runs (1 atoms): 631 to 779 s each on 16 vCPUs (AMD EPYC).", "all-electron r²SCAN single points without spin in PySCF, of the pair and its atoms (2 atoms): 684 s on 16 vCPUs (AMD EPYC)."]}